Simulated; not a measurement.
{"series": "Mo in place of Ru at the interfaces of RuAl (CsCl type)", "what_changes": "the other material or the faces that meet", "about": "These values are gathered from the members' own records, and the series may have further members that aren't given here. A pair of members is compared in the methods that have both. The methods disagree on it if two put it in opposite orders, each by more than any stated margin, and it's otherwise too close to tell if one is within that margin. Signs are counted likewise. A percentage is null where the mean size is within the margin. Agreement between methods doesn't show that they're right.", "quantities": [{"quantity": "segregation energy, in eV: the guest's lowest form at the interface less its lowest in the bulk, so negative where it's bound", "methods_and_checks": ["r²SCAN relaxations, from a learned potential's search, with the other methods as single points on those structures, scaled to their own lattices. They're at 0 K, with one guest in a small periodic cell. A guest is kept to its named sort of site, in the bulk too, though it may prefer another. In our tests on 6 cases at interfaces, twice the area moved the lowest segregation energy by 0.04 eV on average (8% of the mean size, and at most 0.11 eV), and the change in the work of separation by 0.07 eV on average (8% of the mean size, and at most 0.18 eV). Harder searches on other potentials found a form over 0.05 eV lower, in the bulk or at the interface, in none of 20 random cases, and on the faces in 4 of 20. None of those tests had a compound wire or SiO2. Too few measurements could be compared to pass or fail our segregation energies at interfaces. Against the only one, a loosely measured enthalpy at Al's interface with Al₂O₃, r²SCAN bound the guest too weakly, by 57% of the measured size."], "members": [{"member": "coincidence interface of RuAl(110) with Si-terminated 3C-SiC(111)", "note": "In r²SCAN, at the interface, the cell without the guest is magnetic, which may be an artefact.", "r²SCAN": -0.52, "PBEsol": -0.64, "RPBE": -0.55}, {"member": "coincidence interface of RuAl(110) with Ta-terminated WC-type TaN(0001)", "r²SCAN": -0.05, "PBEsol": -0.16, "RPBE": -0.12}, {"member": "coincidence interface of RuAl(110) with O-terminated α-quartz SiO2(0001)", "note": "In r²SCAN, at the interface, the final single point has forces of up to 0.25 eV/Å, so the form may lie somewhat lower. In r²SCAN and RPBE, at the interface, the cell without the guest is magnetic, which may be an artefact. The clean interface already has Ru on sites of the crystal's Al (2.4 to 2.6 Å from the plane). Sites here are named by their atoms in the clean cell. So a guest or vacancy in such an atom's place is really on the other sublattice, and its binding includes that antisite's removal, while the other element in its place restores the crystal's order.", "r²SCAN": -2.23, "PBEsol": -2.14, "RPBE": -2.02}], "agreement": {"margin": 0.05, "all methods": {"on_each_member's_sign": {"agree": 2, "disagree": 0, "too_close_to_tell": 1}, "on_each_pair's_order": {"agree": 3, "disagree": 0}}, "PBEsol against r²SCAN": {"on_each_member's_sign": {"agree": 2, "disagree": 0, "too_close_to_tell": 1}, "on_each_pair's_order": {"agree": 3, "disagree": 0}, "mean_difference": -0.0467, "mean_absolute_difference_as_percent_of_the_mean_size": 11.4, "mean_absolute_difference_in_changes_between_members_as_percent_of_their_mean_size": 9.6}, "RPBE against r²SCAN": {"on_each_member's_sign": {"agree": 2, "disagree": 0, "too_close_to_tell": 1}, "on_each_pair's_order": {"agree": 3, "disagree": 0}, "mean_difference": 0.0367, "mean_absolute_difference_as_percent_of_the_mean_size": 11.1, "mean_absolute_difference_in_changes_between_members_as_percent_of_their_mean_size": 12.8}}}, {"quantity": "change in the ideal work of separation, in eV for each guest, when the interface is parted into two free faces, with the guest on the face of the wire", "methods_and_checks": ["r²SCAN relaxations, from a learned potential's search, with the other methods as single points on those structures, scaled to their own lattices. They're at 0 K, with one guest in a small periodic cell. A guest is kept to its named sort of site, in the bulk too, though it may prefer another. In our tests on 6 cases at interfaces, twice the area moved the lowest segregation energy by 0.04 eV on average (8% of the mean size, and at most 0.11 eV), and the change in the work of separation by 0.07 eV on average (8% of the mean size, and at most 0.18 eV). Harder searches on other potentials found a form over 0.05 eV lower, in the bulk or at the interface, in none of 20 random cases, and on the faces in 4 of 20. None of those tests had a compound wire or SiO2. This sort missed its lab check, of the sign of a guest's effect on adhesion. With the guest in the lowest form that counted on either face, r²SCAN (in some cases r²SCAN+rVV10) had the right sign in 12 of 13 cases where it lowers a measured adhesion, and in 6 of 11 where it raises one (3 of 11 before we found values on oxides' faces unsound, and stopped counting them). With the guest kept on the wire's face those were 9 of 13 and 9 of 11. Most of the measurements are loose, and a bare face can be far more reactive than a real one."], "members": [{"member": "coincidence interface of RuAl(110) with Si-terminated 3C-SiC(111)", "note": "In r²SCAN, at the interface, the cell without the guest is magnetic, which may be an artefact. In r²SCAN, PBEsol and RPBE, on the faces, the cell without the guest is magnetic, and the guest can change its moments. ", "r²SCAN": -0.41, "PBEsol": -0.33, "RPBE": -0.32}, {"member": "coincidence interface of RuAl(110) with Ta-terminated WC-type TaN(0001)", "note": "In r²SCAN, on the faces, the program questioned a state or an energy (lower_state_not_reached). In r²SCAN, on the faces, the cell without the guest is magnetic, which may be an artefact. In r²SCAN, on the faces, the program questioned a state or an energy (lower_energy_magnetic_state). The clean RuAl parts more easily within itself, so this isn't where the joint would break, and its own atoms may also gain by staying on the other face.", "r²SCAN": -0.89, "PBEsol": -0.79, "RPBE": -0.74}, {"member": "coincidence interface of RuAl(110) with O-terminated α-quartz SiO2(0001)", "note": "In r²SCAN, at the interface, the final single point has forces of up to 0.25 eV/Å, so the form may lie somewhat lower. In r²SCAN and RPBE, at the interface, the cell without the guest is magnetic, which may be an artefact. In r²SCAN and RPBE, on the faces, the cell without the guest is magnetic, which may be an artefact. The clean RuAl parts more easily within itself, so this isn't where the joint would break, and its own atoms may also gain by staying on the other face. So its faces are metastable, and the value of a guest that disturbs them is unsure by up to about 1.3 eV. The bare oxygen-rich face is far more reactive than a real one, and the lowest way of pairing its oxygens wasn't searched for. The clean interface already has Ru on sites of the crystal's Al (2.4 to 2.6 Å from the plane). Sites here are named by their atoms in the clean cell. So a guest or vacancy in such an atom's place is really on the other sublattice, and its binding includes that antisite's removal, while the other element in its place restores the crystal's order.", "r²SCAN": 0.23, "PBEsol": 0.24, "RPBE": 0.21}], "agreement": {"margin": 0.05, "all methods": {"on_each_member's_sign": {"agree": 3, "disagree": 0}, "on_each_pair's_order": {"agree": 3, "disagree": 0}}, "PBEsol against r²SCAN": {"on_each_member's_sign": {"agree": 3, "disagree": 0}, "on_each_pair's_order": {"agree": 3, "disagree": 0}, "mean_difference": 0.0633, "mean_absolute_difference_as_percent_of_the_mean_size": 12.4, "mean_absolute_difference_in_changes_between_members_as_percent_of_their_mean_size": 8.0}, "RPBE against r²SCAN": {"on_each_member's_sign": {"agree": 3, "disagree": 0}, "on_each_pair's_order": {"agree": 3, "disagree": 0}, "mean_difference": 0.0733, "mean_absolute_difference_as_percent_of_the_mean_size": 17.0, "mean_absolute_difference_in_changes_between_members_as_percent_of_their_mean_size": 15.2}}}, {"quantity": "change in the ideal work of separation, in eV for each guest, when the interface is parted into two free faces, with the guest on the face of the other material", "methods_and_checks": ["r²SCAN relaxations, from a learned potential's search, with the other methods as single points on those structures, scaled to their own lattices. They're at 0 K, with one guest in a small periodic cell. A guest is kept to its named sort of site, in the bulk too, though it may prefer another. In our tests on 6 cases at interfaces, twice the area moved the lowest segregation energy by 0.04 eV on average (8% of the mean size, and at most 0.11 eV), and the change in the work of separation by 0.07 eV on average (8% of the mean size, and at most 0.18 eV). Harder searches on other potentials found a form over 0.05 eV lower, in the bulk or at the interface, in none of 20 random cases, and on the faces in 4 of 20. None of those tests had a compound wire or SiO2. This sort missed its lab check, of the sign of a guest's effect on adhesion. With the guest in the lowest form that counted on either face, r²SCAN (in some cases r²SCAN+rVV10) had the right sign in 12 of 13 cases where it lowers a measured adhesion, and in 6 of 11 where it raises one (3 of 11 before we found values on oxides' faces unsound, and stopped counting them). With the guest kept on the wire's face those were 9 of 13 and 9 of 11. Most of the measurements are loose, and a bare face can be far more reactive than a real one."], "members": [{"member": "coincidence interface of RuAl(110) with Si-terminated 3C-SiC(111)", "note": "In r²SCAN, at the interface, the cell without the guest is magnetic, which may be an artefact. In r²SCAN, PBEsol and RPBE, on the faces, the cell without the guest is magnetic, and the guest can change its moments. ", "r²SCAN": 1.13, "PBEsol": 1.35, "RPBE": 1.12}, {"member": "coincidence interface of RuAl(110) with Ta-terminated WC-type TaN(0001)", "note": "In r²SCAN, on the faces, the program questioned a state or an energy (lower_state_not_reached). In r²SCAN, on the faces, the cell without the guest is magnetic, which may be an artefact. In r²SCAN, on the faces, the program questioned a state or an energy (lower_energy_magnetic_state). The clean RuAl parts more easily within itself, so this isn't where the joint would break, and its own atoms may also gain by staying on the other face.", "r²SCAN": 0.34, "PBEsol": 0.7, "RPBE": 0.31}], "agreement": {"margin": 0.05, "all methods": {"on_each_member's_sign": {"agree": 2, "disagree": 0}, "on_each_pair's_order": {"agree": 1, "disagree": 0}}, "PBEsol against r²SCAN": {"on_each_member's_sign": {"agree": 2, "disagree": 0}, "on_each_pair's_order": {"agree": 1, "disagree": 0}, "mean_difference": 0.29, "mean_absolute_difference_as_percent_of_the_mean_size": 39.5, "mean_absolute_difference_in_changes_between_members_as_percent_of_their_mean_size": 17.7}, "RPBE against r²SCAN": {"on_each_member's_sign": {"agree": 2, "disagree": 0}, "on_each_pair's_order": {"agree": 1, "disagree": 0}, "mean_difference": -0.02, "mean_absolute_difference_as_percent_of_the_mean_size": 2.7, "mean_absolute_difference_in_changes_between_members_as_percent_of_their_mean_size": 2.5}}}]}